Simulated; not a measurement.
{"material": "amorphous SiO₂/largely crystalline HfO₂ with an oxide layer of 75% Dy and 25% Tl", "family": "dipole layers between amorphous silica and largely crystalline hafnia", "design": {"dopant": "Tl", "codopant": "Dy", "share": 75}, "added_cations_1e14_per_cm2": {"Dy": 5.44, "Tl": 1.81}, "method": "Learned potentials made this structure. NEP89 quenched the two films, and PET-MAD relaxed them, and then, with every mass set to 25 u, melted the middle of the stack at 5000 K, held it at 3200 K for 4.5 ps, cooled it to 1400 K in 9 ps and then to 100 K, and relaxed it. r²SCAN in our DFT code at 500 eV (PAW, Γ point, dipole correction) then relaxed it for up to 12 steps, towards 0.12 eV/Å. Atoms tagged 0 stayed where the potentials put them, and those tagged 2 moved as one body. The undoped stacks' and crystalline oxides' values were calculated beforehand in our DFT code, with the same PAW files. A threshold shift is the vacuum step of a blank, which is the same stack with a layer of HfO₂, less this stack's. The learned potential is poor for open 4f shells, so it melted Y in place of Dy, and only the DFT relaxation tells the two apart. There Dy is trivalent, with its 4f electrons held in the core, so their levels are left out of the gap.", "check_against_measurements": "This method missed its check: for six elements, differences between mean shifts were 0.32 V off, where 0.25 was allowed and predicting no change gives 0.44. That supports a large change's direction, and not its size. The other quantities are unchecked. Measured with Dy alone, in other stacks: about −0.25 V from a 1 nm cap, of which an unknown share reached the interface (Van Elshocht et al., Journal of Vacuum Science and Technology B 27, 209, 2009). No measured shift was compared for Tl.", "limits": "There is no silicon channel, gate metal or fixed charge, and the layer was put at the interface by hand. The potentials have no explicit long-range electrostatics. PET-MAD's energies favour large dipoles more than r²SCAN's do, so it probably exaggerates differences between layers. The slab's free faces can set its gap. The melt's height is fixed by an assumed volume for each oxide, which the added thickness mostly repeats.", "note": "This is one small glass. Its step scatters from glass to glass by 0.6 to 1.2 V, depending on the layer, so only the mean of many is a prediction. A state's shares are as our DFT code divides it among the atoms, and another division would give other shares.", "caution": "Some of these results are doubtful; see the notes after them.", "zero_of_the_shifts": "The blank only adds HfO₂ to HfO₂, which should shift nothing, yet its vacuum step lies 0.26 ± 0.05 V from that of the stack with no layer, for an unknown cause. So the zero of these shifts is unsure by about that much, and those from the blank were mostly more negative than the measured ones.", "threshold_shift_of_all_cells_V": {"mean": -0.504, "standard_error": 0.078, "cells": 124, "mean_from_the_stack_with_no_layer": -0.222}, "r2SCAN": {"vacuum_step_hafnia_less_silica_eV": -1.648, "slab_gap_eV": 3.924, "highest_filled_state_shares": {"O": 0.72, "Si": 0.02, "Hf": 0.0, "Dy": 0.02, "Tl": 0.23}, "lowest_empty_state_shares": {"O": 0.39, "Si": 0.0, "Hf": 0.6, "Dy": 0.0, "Tl": 0.0}, "threshold_shift_V": 1.101, "largest_force_left_eV_per_angstrom": 0.102, "dopants": {"Dy": {"effective_coordination_number": 4.58, "oxygen_bond_angstrom": 2.22, "share_of_its_oxygens_on_Si": 0.56, "share_of_its_oxygens_on_Hf": 0.48}, "Tl": {"effective_coordination_number": 5.53, "oxygen_bond_angstrom": 2.808, "share_of_its_oxygens_on_Si": 0.69, "share_of_its_oxygens_on_Hf": 0.31}}, "Si_O_Si_bridges": 41, "oxygens_on_one_Si": 14, "O_O_bonds": 0}, "structure_from_the_learned_potentials": {"cell_angstrom": [10.5, 10.5, 29.0], "elements": "O O Si Si O O O O O Si O O O Si Si Si O O Si O Si O O Si O Si O Si O O O O O O O Si Si O Si O Si Si Si O O O Si Si O Si O O O O Si O O Si O O O O O O Si O O O O O Si O Hf O O O O Hf Hf Hf O O O O O Hf O Hf O Hf O O O O Hf Hf O O Hf O O O Hf Hf Hf O O O O Hf O O Hf O O Hf Hf O O O O O O O O Hf O Hf O O O O Hf O O O Hf Hf O Hf O O Hf O Dy Tl Dy O O O Dy Dy O Dy O Tl Dy O O O O O", "tags": "010111000101001111101011001110110110000000100001010000011011101101010011221212221111212121112222121211121222112221121122122111121112122122211212111111111111111111", "positions_angstrom": [[4.548, 9.423, 6.157], [9.566, 3.773, 9.263], [1.286, 8.733, 8.766], [1.211, 1.329, 9.897], [7.421, 4.28, 10.939], [4.016, 2.596, 10.915], [8.358, 1.677, 8.328], [8.595, 7.397, 7.621], [8.01, 4.345, 7.433], [4.359, 5.388, 9.832], [7.079, 8.586, 5.668], [8.983, 8.93, 9.733], [4.397, 6.359, 8.544], [4.321, 5.8, 7.048], [2.798, 9.669, 11.145], [7.875, 1.329, 12.854], [5.988, 7.91, 12.873], [2.618, 0.49, 10.154], [8.853, 4.694, 10.416], [0.946, 1.65, 8.31], [9.354, 7.485, 9.048], [2.76, 8.645, 8.079], [5.935, 1.444, 9.552], [2.69, 3.527, 11.212], [8.089, 6.135, 5.442], [7.242, 4.876, 6.088], [4.119, 8.683, 11.033], [4.722, 2.513, 9.451], [6.548, 2.214, 12.874], [6.336, 0.711, 5.186], [4.979, 6.103, 11.184], [2.795, 3.937, 12.738], [6.229, 2.314, 7.225], [9.208, 2.354, 13.034], [10.479, 0.468, 10.494], [0.662, 1.818, 6.699], [0.393, 9.435, 6.092], [3.767, 2.085, 8.159], [6.037, 2.273, 5.627], [2.039, 2.406, 6.123], [8.977, 3.139, 7.896], [6.831, 1.205, 8.226], [9.288, 9.957, 10.991], [0.237, 0.528, 5.793], [6.647, 10.227, 7.604], [4.456, 2.57, 5.486], [3.451, 2.866, 6.742], [4.639, 7.511, 12.091], [1.895, 8.942, 5.65], [9.481, 3.964, 13.107], [9.952, 2.892, 6.614], [6.951, 3.549, 5.116], [3.434, 4.455, 7.024], [9.718, 8.455, 5.498], [8.378, 7.651, 6.034], [2.871, 4.865, 10.254], [1.39, 2.709, 10.72], [3.227, 8.516, 6.505], [3.389, 7.131, 13.106], [9.919, 4.589, 11.675], [9.5, 8.959, 12.252], [3.613, 6.975, 6.177], [4.966, 5.171, 14.646], [5.195, 4.08, 9.315], [6.135, 9.835, 6.107], [8.878, 6.278, 9.994], [0.512, 7.299, 8.943], [2.56, 9.899, 12.701], [0.296, 9.447, 7.705], [5.799, 5.492, 6.482], [5.296, 6.167, 15.884], [1.568, 8.852, 10.378], [1.49, 0.135, 22.354], [5.324, 8.889, 21.875], [8.635, 3.723, 16.757], [0.121, 0.139, 23.827], [9.819, 6.893, 18.573], [9.327, 1.884, 23.455], [1.489, 7.135, 22.353], [9.327, 8.883, 23.457], [1.682, 7.22, 16.035], [9.493, 3.922, 19.558], [3.762, 1.621, 18.067], [1.038, 0.152, 20.192], [5.37, 7.138, 23.833], [3.11, 7.018, 17.593], [8.181, 0.134, 23.883], [5.376, 5.358, 19.668], [2.601, 1.885, 22.071], [0.408, 5.445, 19.639], [1.255, 1.901, 18.176], [6.506, 1.794, 18.146], [0.122, 7.138, 23.828], [8.181, 3.635, 23.882], [4.074, 8.884, 23.458], [6.738, 7.135, 22.36], [4.631, 5.621, 17.353], [0.074, 5.391, 21.87], [2.48, 0.142, 18.615], [7.849, 1.885, 22.071], [4.039, 6.962, 19.519], [8.624, 9.151, 19.558], [7.842, 3.376, 18.479], [1.489, 3.635, 22.354], [4.985, 8.822, 19.746], [8.181, 7.134, 23.884], [5.37, 0.137, 23.832], [7.85, 5.386, 22.07], [2.61, 3.74, 16.102], [5.143, 1.836, 19.681], [7.852, 8.884, 22.071], [5.37, 3.637, 23.834], [4.073, 5.384, 23.46], [8.694, 9.415, 16.958], [1.418, 3.637, 20.2], [4.074, 1.884, 23.46], [7.627, 10.485, 18.388], [6.476, 7.206, 20.206], [0.075, 8.889, 21.871], [5.323, 5.39, 21.876], [1.223, 7.189, 20.296], [0.121, 3.636, 23.826], [2.929, 3.636, 23.882], [3.861, 0.095, 20.085], [0.049, 4.467, 14.24], [0.068, 2.107, 19.789], [6.508, 3.49, 20.253], [6.739, 0.134, 22.36], [4.283, 7.496, 15.848], [8.959, 1.484, 18.84], [0.906, 9.274, 18.054], [2.929, 0.135, 23.882], [10.493, 8.568, 16.298], [0.074, 1.89, 21.869], [2.603, 8.885, 22.067], [6.443, 0.162, 20.196], [9.326, 5.385, 23.456], [6.738, 3.635, 22.36], [5.323, 1.89, 21.876], [2.665, 3.416, 17.98], [1.011, 9.769, 15.241], [2.928, 7.135, 23.881], [10.498, 8.731, 19.74], [2.602, 5.385, 22.069], [7.655, 7.361, 18.248], [0.644, 7.03, 12.058], [6.098, 4.226, 12.642], [8.064, 4.681, 13.615], [1.87, 5.394, 18.257], [6.189, 9.014, 18.166], [8.786, 5.411, 15.493], [7.905, 8.665, 13.725], [7.015, 5.255, 18.498], [2.801, 8.74, 14.52], [7.936, 0.244, 14.056], [10.2, 1.636, 15.552], [2.502, 5.051, 14.467], [3.479, 8.969, 18.1], [9.361, 7.498, 15.003], [8.08, 0.466, 11.44], [6.868, 6.565, 16.06], [4.147, 3.745, 19.396]]}, "structure_after_r2SCAN": {"cell_angstrom": [10.5, 10.5, 29.0], "elements": "O O Si Si O O O O O Si O O O Si Si Si O O Si O Si O O Si O Si O Si O O O O O O O Si Si O Si O Si Si Si O O O Si Si O Si O O O O Si O O Si O O O O O O Si O O O O O Si O Hf O O O O Hf Hf Hf O O O O O Hf O Hf O Hf O O O O Hf Hf O O Hf O O O Hf Hf Hf O O O O Hf O O Hf O O Hf Hf O O O O O O O O Hf O Hf O O O O Hf O O O Hf Hf O Hf O O Hf O Dy Tl Dy O O O Dy Dy O Dy O Tl Dy O O O O O", "tags": "010111000101001111101011001110110110000000100001010000011011101101010011221212221111212121112222121211121222112221121122122111121112122122211212111111111111111111", "positions_angstrom": [[4.548, 9.423, 6.157], [9.631, 3.789, 9.217], [1.286, 8.733, 8.766], [1.234, 1.308, 9.876], [7.495, 4.232, 10.868], [4.025, 2.581, 10.908], [8.358, 1.677, 8.328], [8.595, 7.397, 7.621], [8.01, 4.345, 7.433], [4.385, 5.376, 9.814], [7.079, 8.586, 5.668], [9.001, 8.94, 9.725], [4.397, 6.359, 8.544], [4.321, 5.8, 7.048], [2.91, 9.679, 11.005], [7.893, 1.347, 12.803], [6.031, 7.992, 12.805], [2.661, 0.481, 10.02], [8.911, 4.706, 10.356], [0.946, 1.65, 8.31], [9.36, 7.496, 9.04], [2.76, 8.645, 8.079], [5.935, 1.432, 9.551], [2.704, 3.518, 11.191], [8.089, 6.135, 5.442], [7.242, 4.876, 6.088], [4.205, 8.661, 10.867], [4.726, 2.501, 9.444], [6.568, 2.23, 12.838], [6.336, 0.711, 5.186], [5.043, 6.102, 11.145], [2.79, 3.951, 12.708], [6.229, 2.314, 7.225], [9.238, 2.374, 12.958], [10.525, 0.438, 10.503], [0.662, 1.818, 6.699], [0.393, 9.435, 6.092], [3.767, 2.085, 8.159], [6.037, 2.273, 5.627], [2.039, 2.406, 6.123], [8.977, 3.139, 7.896], [6.831, 1.205, 8.226], [9.288, 9.97, 10.98], [0.237, 0.528, 5.793], [6.647, 10.227, 7.604], [4.456, 2.57, 5.486], [3.451, 2.866, 6.742], [4.722, 7.547, 11.979], [1.895, 8.942, 5.65], [9.537, 3.976, 13.008], [9.952, 2.892, 6.614], [6.951, 3.549, 5.116], [3.434, 4.455, 7.024], [9.718, 8.455, 5.498], [8.378, 7.651, 6.034], [2.902, 4.851, 10.235], [1.414, 2.677, 10.717], [3.227, 8.516, 6.505], [3.453, 7.211, 12.991], [9.99, 4.616, 11.596], [9.447, 8.982, 12.257], [3.613, 6.975, 6.177], [5.128, 5.301, 14.43], [5.22, 4.065, 9.317], [6.135, 9.835, 6.107], [8.863, 6.291, 9.976], [0.512, 7.299, 8.943], [2.798, 10.02, 12.55], [0.296, 9.447, 7.705], [5.799, 5.492, 6.482], [5.511, 6.332, 15.608], [1.616, 8.853, 10.372], [1.739, 0.271, 22.024], [5.574, 9.025, 21.545], [8.882, 3.619, 16.436], [0.37, 0.275, 23.497], [10.082, 7.024, 18.215], [9.576, 2.021, 23.125], [1.738, 7.271, 22.023], [9.576, 9.019, 23.127], [1.925, 7.308, 15.816], [9.763, 4.042, 19.203], [3.994, 1.755, 17.78], [1.284, 0.28, 19.885], [5.619, 7.274, 23.503], [3.36, 7.139, 17.359], [8.43, 0.271, 23.553], [5.688, 5.494, 19.294], [2.851, 2.021, 21.741], [0.642, 5.592, 19.327], [1.48, 2.016, 17.867], [6.732, 1.901, 17.821], [0.371, 7.274, 23.498], [8.43, 3.772, 23.552], [4.323, 9.02, 23.128], [6.987, 7.271, 22.029], [4.96, 5.8, 17.124], [0.323, 5.527, 21.54], [2.717, 0.275, 18.324], [8.099, 2.021, 21.741], [4.303, 7.092, 19.255], [8.856, 9.26, 19.207], [8.099, 3.449, 18.17], [1.738, 3.771, 22.024], [5.227, 8.96, 19.436], [8.43, 7.27, 23.554], [5.619, 0.273, 23.502], [8.099, 5.522, 21.74], [2.849, 3.955, 15.913], [5.387, 1.965, 19.358], [8.101, 9.02, 21.741], [5.619, 3.773, 23.503], [4.323, 5.52, 23.129], [8.859, 9.438, 16.613], [1.672, 3.766, 19.866], [4.324, 2.02, 23.13], [7.852, 10.604, 18.036], [6.751, 7.324, 19.857], [0.324, 9.025, 21.541], [5.573, 5.526, 21.546], [1.46, 7.338, 19.967], [0.37, 3.772, 23.496], [3.178, 3.772, 23.552], [4.106, 0.232, 19.786], [0.115, 4.486, 14.127], [0.304, 2.233, 19.471], [6.772, 3.637, 19.916], [6.988, 0.27, 22.03], [4.503, 7.637, 15.621], [9.174, 1.571, 18.6], [1.12, 9.439, 17.746], [3.178, 0.271, 23.552], [10.731, 8.593, 16.033], [0.323, 2.026, 21.539], [2.852, 9.021, 21.737], [6.694, 0.284, 19.865], [9.575, 5.521, 23.126], [6.987, 3.772, 22.029], [5.572, 2.026, 21.545], [2.888, 3.545, 17.76], [1.196, 9.794, 14.939], [3.178, 7.271, 23.551], [10.731, 8.88, 19.426], [2.851, 5.521, 21.739], [7.914, 7.529, 17.898], [0.588, 7.129, 12.119], [6.17, 4.243, 12.549], [8.13, 4.717, 13.511], [2.136, 5.541, 18.012], [6.4, 9.151, 17.84], [8.926, 5.439, 15.349], [7.922, 8.668, 13.831], [7.353, 5.369, 18.099], [3.076, 8.927, 14.346], [7.945, 0.269, 14.006], [10.548, 1.754, 15.268], [2.614, 5.272, 14.29], [3.698, 9.098, 17.819], [9.61, 7.469, 14.815], [8.105, 0.519, 11.38], [7.073, 6.804, 15.686], [4.423, 3.886, 19.097]]}, "notes_on_the_results": {"known_limit": "Where our DFT code holds a lanthanide's 4f shell in the core, it uses pslibrary's PAW files with an added f projector. That projector was set by agreement with VASP, so a repeat in VASP isn't wholly independent. "}, "run_times": ["melt and quench of 2 cells with the learned potential PET-MAD, 64 runs (162 atoms): 2,609 to 7,715 s each on 4 vCPUs (AMD EPYC, Intel Xeon).", "r²SCAN relaxation in our DFT code, 124 runs (162 atoms): 99 to 851 s each on 16 vCPUs (AMD EPYC, Intel Xeon).", "HSE06 single point in our DFT code, 4 runs (162 atoms): 441 to 795 s each on 16 vCPUs (AMD EPYC, Intel Xeon)."]}